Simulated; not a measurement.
{"formula": "Ni4Cu3Si", "space_group": "I4/mmm", "property": "optical response and colour of a metal", "method": {"name": "r²SCAN", "program": "dft", "known_error": "In our tests on 21 metals, its reflectance near 633 nm missed the measured one by 4 percentage points in the median, but by 19 to 28 in copper, TiN and AuAl₂, and in an earlier test by 38 in VN."}, "notes": ["The spectrum is that of independent particles, without local fields or spin–orbit coupling. The free electrons' damping isn't calculated, but taken as 0.1 eV. The transitions between bands are smeared by 0.1 eV, and their lifetimes, which would smooth peaks and dips, are left out.", "A reflectance is a flat surface's at normal incidence, and the colour is that of its mirror reflection in daylight. They and ε are means over polarisations. The film is free-standing and has that mean ε, and the sunlight is AM1.5G. The sphere is far smaller than the wavelength, and a value for a range is a mean over photon energy.", "r²SCAN puts the filled d bands of Cu too high, so any transitions from them begin too low, in a true metal by some tenths of an eV.", "The lowest plasmon is taken as the first energy at which ε₁ rises through zero with an ε₂ under 2, or under 5 if that zero is sharp. The strongest peak of energy loss can lie far higher. Over 8 eV ε₁ often grazes zero, so the plasmon can be many eV wide, and another zero could have counted. Its energy hasn't been tested against measurement."], "values": {"unscreened_plasma_energy_of_free_electrons_eV": 5.43, "least_unscreened_plasma_energy_over_polarisations_eV": 4.8, "polarisation_of_plasmon_and_onset": "along c", "lowest_plasmon_eV": 16.01, "interband_onset_eV": null, "reflectance_percent": {"450 nm": 54, "550 nm": 60, "633 nm": 64, "650 nm": 65}, "permittivity_at_633_nm": {"ε1": -9.5, "ε2": 18}, "interband_ε2": {"0.5 eV": 37, "0.75 eV": 41, "1 eV": 37, "1.25 eV": 31, "1.5 eV": 24, "2 eV": 17, "3 eV": 9.0, "5 eV": 7.1}, "plasmonic_quality_−ε1/ε2_at_633_nm": 0.52, "colour_CIELAB": {"L*": 82, "a*": 0, "b*": 6, "C*": 6}, "sunlight_absorbed_by_an_opaque_piece_percent": 35, "daylight_through_a_10_nm_film_percent": 27, "width_of_hyperbolic_range_eV": 0.0, "absorption_of_a_small_sphere_in_water_um2_per_um3": {"400 to 700 nm": 21, "700 to 1350 nm": 4.4}, "mean_interband_ε2_from_800_to_2500_nm": 35}, "structure": {"cell": {"a": 3.691, "c": 12.679}, "sites": [["Ni", "8g", 0, 0.5, 0.1196], ["Cu", "2a", 0, 0, 0], ["Cu", "4e", 0, 0, 0.2489], ["Si", "2b", 0, 0, 0.5]], "relaxed_in": "r²SCAN", "starting_structure": "a calculated one from the Alexandria database"}, "ground_state": {"method": "r²SCAN", "program": "dft", "energy_above_hull_meV_per_atom": 53, "magnetic_order": "none"}, "notes_on_the_results": {"notes": ["The free electrons' plasma energy is 5.43 eV (4.8 across c and 6.5 along c). The plasmon is given for light polarised along c, where the crystal conducts best. That polarisation's ε₁ first rises through zero at 4.20 eV, but with an ε₂ of 5.0 that is too damped to count as a plasmon. The lowest zero that is sharp, or has little loss, is the plasmon at 16.01 eV.", "Up to 8 eV, the mean ε₂ of the transitions between bands has a local peak of 8.6 at 5.7 eV. For light polarised along c, the ε₂ of the transitions between bands is already over 1 at 0.3 eV, the lowest energy that is looked at, so no onset is given. A clear window, in which it stays under 1 just above the plasmon, is looked for only where the plasmon lies under 5 eV.", "Between 0.5 and 5 eV, a small sphere of it in water absorbs with its most prominent peak at 4.00 eV, where its cross-section for each volume is 55 μm² per μm³ and ε is −0.92 + 5.2i for the polarisation that absorbs most. The sphere's plasmon needs ε₁ near −3.5 and a small ε₂.", "From 5.67 eV to 6.00 eV, ε₁ is negative for one polarisation and positive for another, and that is the widest of several such stretches. But to count as hyperbolic it has to be larger in size than ε₂ in both, and no such range is 0.05 eV wide. Within that stretch it comes nearest at 5.73 eV, where ε is 0.59 + 8.2i across c and −0.74 + 9.0i along c."]}, "run_times": {"this_property": ["r²SCAN single point with independent-particle optics (8 atoms, 800 k-points, 400-point k-mesh for the optics, 119 bands, k·p interpolation between the k-points): 1.7 min on 4 vCPUs (AMD EPYC)."]}}